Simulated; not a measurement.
{"formula": "Sc5NiPd4", "space_group": "P4/mmm", "property": "surface energy and work function", "of": {"face": "(1 0 0)", "terminations": ["NiPd4, with 5 Sc at 1.63 Å beneath it as cut", "5 Sc, with NiPd4 at 1.63 Å beneath it as cut"]}, "method": {"name": "r²SCAN on a slab", "program": "dft", "known_error": "In our r²SCAN tests, work functions were 0.2 eV too low on average and up to 0.7 (37 faces of 16 crystals), and five elements' mean surface energies within 21% of measurement; compounds' are untested."}, "notes": ["The slab has no spin, so any moment that Ni would take up at the face is left out.", "The surface stress is rough: in our test on one face of a metal, it went from 0.8 to 1.9 N/m with the mesh and the thickness.", "The cut breaks 29.9 Sc–Pd (2.84 to 2.85 Å), 9.4 Sc–Sc (3.26 Å), 7.5 Pd–Pd (3.26 Å) and 7.5 Sc–Ni (2.76 Å) bonds per nm², for the two new faces together.", "The slab's two sides differ, so its energy and stress are their means, and any pair of numbers is in the order of the terminations.", "The slab is bare and stoichiometric. A learned potential (PET-OMat) chose its cut and starting positions, from which r²SCAN relaxed it, with its middle held. A reconstruction may have been missed, and no other thickness was tried."], "structure": {"cell": {"a": 3.259, "c": 16.408}, "sites": [["Sc", "1a", 0, 0, 0], ["Sc", "2g", 0, 0, 0.2033], ["Sc", "2g", 0, 0, 0.407], ["Ni", "1d", 0.5, 0.5, 0.5], ["Pd", "2h", 0.5, 0.5, 0.102], ["Pd", "2h", 0.5, 0.5, 0.3045]], "relaxed_in": "r²SCAN", "starting_structure": "a calculated one from the Alexandria database", "slab": {"atoms": 40, "thickness_A": 13.0, "surface_cell": {"a": 3.26, "b": 16.41, "gamma": 90.0}}}, "values": {"mean_surface_energy_J_per_m2": 1.75, "work_function_eV": [4.47, 3.57], "mean_tensile_surface_stress_averaged_over_directions_N_per_m": 1.1, "outer_atoms_move_out_from_slab_middle_A": [{"Ni": -0.44, "Pd": -0.17}, {"Sc": -0.08}]}, "ground_state": {"method": "r²SCAN", "program": "dft", "energy_above_hull_meV_per_atom": 4, "magnetic_order": "none"}, "run_times": {"this_property": ["The learned potential PET-OMat, first guess at the structure, which DFT may not use (10 atoms): 8 s on 4 vCPUs (AMD EPYC).", "The learned potential PET-OMat, screening and relaxations of candidate slabs, 4 runs (at most 112 atoms): from 26 s (1 face) to 2.9 min (15 faces) on 16 vCPUs, summing to 4.3 min.", "r²SCAN relaxation in a fixed cell, 4 runs (cell with vacuum): from 20 s (10 atoms, 144 k-points, 5 steps) to 2.0 min (40 atoms, 36 k-points, 4 steps) on 16 vCPUs (Intel Xeon), summing to 3.8 min.", "r²SCAN single point, 5 runs: from 17 s (10 atoms, 1,156 k-points) to 2.5 min (40 atoms, 68 k-points, cell with vacuum) on 16 vCPUs (Intel Xeon), summing to 5.7 min.", "r²SCAN single point, 2 runs (10 atoms, 289 k-points, cell with vacuum): 51 to 59 s each on 4 vCPUs (Intel Xeon).", "Together these used 3.8 vCPU-hours.", "These runs were for 4 cuts of its faces together."]}}